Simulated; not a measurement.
{"property": "core-level binding energies and their shifts (XPS)", "surface": "Si(100)-(2×1), with one H on each dimer atom", "species": "What this step leaves on the surface.", "step": "Ligand exchange on a hydrogen-ended face, on Si(100)-(2×1), with one H on each dimer atom: SiH₃(NiPr₂) binds at Si–H and loses NiPr₂ as HNiPr₂", "equation": "Si–H* + SiH₃(NiPr₂) → Si–SiH₃* + HNiPr₂", "notation": "A star marks what is bound to the surface. NiPr₂ is diisopropylamido.", "molecules": ["SiH₃(NiPr₂), (diisopropylamino)silane (DIPAS)", "HNiPr₂, diisopropylamine"], "structure_from": "r²SCAN+rVV10 in our DFT code relaxed it, after a search with a learned potential. In that functional the step's energy is -0.02 eV, where a negative one is downhill. That doesn't show that the step occurs, and the product may have lower forms.", "series": ["Core levels after a step on several surfaces: SiH₃(NiPr₂) binds at X–H and loses NiPr₂ as HNiPr₂, changing the surface", "Core levels after a step on Si(100)-(2×1), with one H on each dimer atom: SiH₃L binds at Si–H and loses L as HL, changing the ligand L"], "slab": "The slab was cut from the bulk crystal, with 7 atomic layers and an H-capped back. The lowest 2 layers and their H are held. Here its cell has 57 Si and 26 H in all, on 1.18 nm², which makes 0.85 of the added species per nm². This is the flat monohydride, whereas a wafer that was last cleaned in HF is rougher and richer in H.", "definition": "A binding energy is the energy that takes one electron out of that atom's core shell, with the other electrons relaxed and the nuclei held, as in the main line of an X-ray photoelectron spectrum (XPS). It counts from the clean face's vacuum level, with the substrate's own lines held where they are on the clean face, as spectra are aligned in practice. A measured spectrum counts from the sample's Fermi level, and so lies several eV lower, so it's the distances between the lines here, the substrate's included, that compare with one. A shift is this line less the other, so that a positive one is a higher binding energy. Its initial-state part is the change in the depth of the shell's Kohn–Sham level without a hole, and its final-state part is the rest, which is negative where the hole is better screened. Satellites, multiplets and vibrations are left out.", "method": "Plane-wave PAW DFT in VASP 6.6.1, in r²SCAN, HSE06 and PBEsol, all on that one structure, with a cutoff of 450 eV, real-space projectors, Gaussian smearing of 0.05 eV, a shifted 2×2 mesh, and the Coulomb kernel cut off across the vacuum. The PAW files are Si_GW and H. Each energy is the difference of two self-consistent total energies, with and without the hole (ΔSCF). The hole is spherical and has no spin, and the rest of the core is frozen. The runs have no spin. The electron leaves the slab. Our own classical correction turns the thin slab, with a hole in every cell, into a thick solid with one hole. It treats the hole as a charge in a layered dielectric (after Komsa and Pasquarello, Phys. Rev. Lett. 110, 095505, 2013), whose permittivity is the slab's own answer to a field in r²SCAN. With a hole the bands' fillings are held, with few or no empty bands, so VASP's warnings of too few bands and of their order are expected. The energy is minimised until a step gains under 3 meV, or for at most 16 steps (twice, if those still gain over 30), in PBEsol from the ground state's orbitals, and then in each other functional from the last one's. That aims at the state which grows out of the ground state, though where the hole pulls an empty level down, electrons can drift into it. HSE06 took one point of that mesh, plus r²SCAN's change from there to the whole mesh. Charges are Bader's, from critic2, and count the hole's own. They're only a rough guide to a shift, since a hole makes its atom's basin swell, and the border between two atoms of one element moves easily. So a species' gain of Bader electrons overstates what the hole draws from the slab, most of all where its atom is bonded to the surface. A bond here is a distance within about 0.4 Å of the sum of two covalent radii. For H that is 0.3 Å, so a line's fragment may be named without an H that bridges to the surface.", "scale": "The calculation gives only differences, so each functional is made to match one measured line of each element, which no shift depends on: Si 2p3/2 at 107.1 eV in SiH4 gas (our estimate from the 107.3 eV that Ozaki et al., 2016 give for Si 2p, which we take for the doublet's centre).", "known_errors": "Our lab check was on bare and ended faces of Si, Ge, diamond and SiC, small organic molecules on Si and Ge, and bare III–V faces. r²SCAN missed 31 measured shifts between two lines of one element in one sample by 0.12 eV on average, or 25% of their mean size (HSE06 by 0.12 eV and PBEsol by 0.14 eV), and by 0.6 at most, and had the right sign in 24 of the 25 of 0.2 eV or more. It missed 6 distances between lines of unlike elements by 0.17 eV on average, or 0.06% (HSE06 by 0.16 eV and PBEsol by 0.24 eV), and by 0.3 at most. In a change of those from one species or surface to another it missed by 0.23 eV, or 25% of the changes' mean size. That met our own marks. It had no case like this one, with such a species on this sort of substrate, so these values' errors may be larger. On the molecules by which we chose the PAW files, r²SCAN's shifts differed on average from those of all-electron PySCF, whose whole core relaxes, by 0.18 eV for Si (7%; 6 molecules; 0.11 eV in the final-state part alone). In tests on a few insulators and semiconductors, a line moved by 0.03 eV on average and 0.16 at most with the holes twice as far apart, at the same coverage (21 holes, in PBEsol); by 0.03 eV on average and 0.10 at most with a thicker slab (9 holes, in PBEsol); by 0.01 eV on average and 0.08 at most with a finer k-mesh (15 holes, in PBEsol); by 0.03 eV on average and 0.13 at most with a cutoff of 600 eV and exact projectors (9 holes, in r²SCAN). No shift of a surface species from a free molecule was checked against measurements, and such a one also has the error of the face's vacuum level. The lines are for this coverage, and include the field of the species in the other cells. In three PBEsol tests outside metals, a quarter of the coverage moved a line by 0.14 to 0.37 eV, or 14 to 27% of the species' change to the vacuum level. A line also depends on its structure: bonds 0.02 Å shorter moved one molecule's Hf 4f by 0.22 eV.", "substrate": {"about": "Its own lines are of a hole on one atom near the clean slab's middle, which is only 4 Å under its outermost atoms, moved by their initial-state shifts to the mean of that element's atoms there.", "binding_energy_eV": {"Si 2p3/2": {"r²SCAN": 103.85, "HSE06": 103.91, "PBEsol": 103.99}}, "standard_deviation_of_those_atoms'_levels_in_r²SCAN_eV": {"Si": 0.17}, "electronic_permittivity_in_the_slab's_middle_in_r²SCAN": 11.2, "change_of_the_vacuum_level_from_the_clean_face's_in_r²SCAN_eV": 0.01}, "lines": [{"line": "Si 2p3/2", "atom": "Si1", "which_is": "Si in SiH3, bonded to 3 H, and to Si of the surface", "atoms_like_it_with_itself": 1, "bond_lengths_ang": {"H": [1.49, 1.49, 1.49], "surface Si": [2.34]}, "height_over_the_clean_face's_outermost_heavy_atom_ang": 2.2, "binding_energy_eV": {"r²SCAN": 104.8, "HSE06": 104.82, "PBEsol": 104.79}, "shifts": [{"from": "the substrate's own line", "eV": {"r²SCAN": 0.95, "HSE06": 0.91, "PBEsol": 0.8}, "initial-state_part_in_r²SCAN_eV": -0.22, "final-state_part_in_r²SCAN_eV": 1.17}, {"from": "free SiH3(NiPr2)'s Si bonded to 3 H and N", "eV": {"r²SCAN": -1.61, "HSE06": -1.62, "PBEsol": -1.59}, "initial-state_part_in_r²SCAN_eV": 0.38, "final-state_part_in_r²SCAN_eV": -1.99}], "in_r²SCAN": {"bader_charge_without_and_with_the_hole_e": [1.93, 0.83], "species'_gain_of_bader_electrons_with_the_hole": 0.87, "correction_for_the_hole's_images_already_included_eV": 2.75}}, {"line": "Si 2p3/2", "atom": "Si2", "which_is": "surface Si bonded to 3 Si, and to Si of the species", "atoms_like_it_with_itself": 1, "bond_lengths_ang": {"Si": [2.36, 2.36, 2.41], "species Si": [2.34]}, "height_over_the_clean_face's_outermost_heavy_atom_ang": 0.0, "binding_energy_eV": {"r²SCAN": 103.94, "HSE06": 104.01, "PBEsol": 104.09}, "shifts": [{"from": "the substrate's own line", "eV": {"r²SCAN": 0.09, "HSE06": 0.1, "PBEsol": 0.1}, "initial-state_part_in_r²SCAN_eV": -0.06, "final-state_part_in_r²SCAN_eV": 0.15}], "in_r²SCAN": {"bader_charge_without_and_with_the_hole_e": [0.06, -1.52], "correction_for_the_hole's_images_already_included_eV": 2.41}}], "agreement_of_the_functionals": {"shifts_whose_sign_they_agree_on": 2, "shifts_whose_sign_they_disagree_on": 0, "other_shifts_within_0.1_eV_of_zero_in_one_or_more": 1, "their_mean_span": "0.06 eV, or 7% of the shifts' mean size"}, "clean_face's_top_atoms'_binding_energies_in_r²SCAN_eV": ["Si bonded to H and 3 Si, 0.0 Å deep: 104.12", "Si bonded to 4 Si, 1.2 Å deep: 103.87"], "structure": {"about": "In Å, with z along the outward normal. The atoms with lines are numbered, and the rest of the species and the slab's nearest atoms follow.", "cell_ang": [[10.872, 0.0, 0.0], [0.0, 10.872, 0.0], [0.0, 0.0, 22.0]], "atoms": ["Si1 0.00 0.00 0.00", "Si2 0.64 -0.53 -2.18", "H 1.07 0.75 0.71", "H -0.29 -1.25 0.76", "H -1.23 0.83 -0.03", "Si -1.14 -1.46 -3.42", "Si 1.58 1.26 -3.41", "Si 2.35 -2.23 -2.19", "H -2.72 2.84 -0.79", "H 2.99 2.57 -0.79", "H -2.45 -2.86 -0.80", "H 2.73 -2.61 -0.80", "Si 2.86 -0.02 -4.90", "Si 0.14 -2.75 -4.90"]}, "run_times": ["the ground state of a slab in VASP, in PBEsol and then r²SCAN, with its answer to a field (83 atoms): 475 s on 16 vCPUs (AMD EPYC).", "the ground state of a slab in VASP, in PBEsol and then r²SCAN and then HSE06 (83 atoms): 488 s on 16 vCPUs (AMD EPYC).", "a core hole of a slab in VASP, in PBEsol and then r²SCAN, 2 runs (83 atoms): 214 to 245 s each on 16 vCPUs (AMD EPYC).", "a core hole of a slab in VASP, in PBEsol and then r²SCAN and then HSE06, 2 runs (83 atoms): 281 to 381 s each on 16 vCPUs (AMD EPYC)."]}